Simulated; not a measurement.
{"step": "Zn(C2H5)2* → Zn(C2H5)* + C2H5*", "covered_by": "acac*, 4 in the cell, or 2.3 a nm²", "abbreviations": {"acac": "acetylacetonate, C5H7O2"}, "face": "Mo(110)", "about": "Part of a network of reactions for the thermal atomic layer deposition of Mo on itself. The slab was cut from the crystal at rev-vdW-DF2's lattice (a = 3.149 Å), and is 6.7 Å thick, with its lowest 50% of atoms held. In rev-vdW-DF2's tests of this slab with Cl, CO and an adatom, a finer k-mesh than the energies' moved an energy of adsorption by up to 0.03 eV (1.5%), a wider cell (where the site was the same) by 0.02 eV (0.8%), and more held layers by 0.02 eV (0.9%), where the percentages are of those energies' mean size. ", "method": "Plane-wave PAW DFT in our DFT code. rev-vdW-DF2 made the structures and vibrations, from starts that learned potentials proposed, and r²SCAN+rVV10, optB88-vdW and RPBE are single points on those structures. optB88-vdW is close kin to rev-vdW-DF2, so their agreement shows little. RPBE has no dispersion, so it binds large fragments too weakly, to the slab and to each other. A star marks what is adsorbed. Energies are electronic, with no zero-point energy unless they say so. PET-MAD ran with D3 dispersion. The slab is Mo100, with its lowest 50 atoms held, in a cell of 1.75 nm² by 25 Å, with a dipole correction. Its k-mesh is 2×2 shifted for structures and 3×3 for energies, which are extrapolated from a Gaussian smearing of 0.2 eV. Each energy had a search for lower electronic states. rev-vdW-DF2's also tested for a magnet, and the other methods have spin only where it found one. In a bond or a structure the slab's atoms are marked (s) and the layer's (l), and z is from the slab's highest atom under the layer alone. Atoms count as bonded within 1.22 times the sum of their covalent radii plus 0.1 Å, and hollows of different stacking aren't told apart. Wavenumbers are with the slab held still, so by the reduced mass the stretch of a bond to one of its atoms is too low, by up to about half where that atom is much the lighter. The layer is held still too, so the stretch of a heavy atom's bond to one of its light atoms can be several times too low. The layer's copies are spectators, and whatever the equation names is added to them. Every structure has that same count, which stay whole on the slab but are arranged anew, and its energy is taken against the layer alone, as its own search arranged it, which needn't be the lowest way. What is added can squeeze the spectators into the rest of a small cell, which can cost more than on a wide face at this coverage. Only a metal atom that is added, bare or in a complex, may bond to spectators, and not if one of its ligands is their like. Any other bond to one counts as another species, and so as another step. Whether such a layer would form, or last at a process's temperature, isn't tested here. Each reactant and product is at its lowest found, in a cell of its own with the whole layer. But Zn(C2H5)2* was sought by landing the free molecule, so a lower form may lie behind a barrier. A path may pass through such a form, and the values still count from the given one.", "the_layer_alone_in_rev-vdW-DF2": {"copies_by_their_bonds": {"C to 1 Mo (×2); C to 2 Mo; O to 2 Mo (×2)": 3, "C to 2 Mo (×3); O to 2 Mo; O to 3 Mo": 1}}, "search": "The learned potential PET-MAD began 18 scans and 40 guesses with the bonds half made, tried tops in 80 further arrangements of the spectators, and refined the lowest. DFT tried 3 of its lowest paths, and a lower one may exist. Moves between sites, of the spectators too, are taken to be faster than the step.", "known_errors": ["Against 15 barriers of small molecules on Ru, Rh, Ir and NiAl, derived from measurements (three are those of functionals that match molecular beams, one of them RPBE), the mean absolute error was 0.41 eV (46% of the mean size) in rev-vdW-DF2, 0.50 (55%) in r²SCAN+rVV10, 0.35 (39%) in optB88-vdW and 0.16 (18%) in RPBE. On average rev-vdW-DF2 put the 7 from the gas 0.56 eV (77%) too low, the 5 splittings on the surface 0.29 eV (31%) too low and the 3 recombinations 0.28 eV (22%) too high. In rev-vdW-DF2, 29 differences between them of over 0.2 eV (0.87 on average) were 58% off, and 86% had the right sign. So rev-vdW-DF2 missed our pass mark (0.2 eV and 25%, with differences under 50% off and 85% right in sign). RPBE met it. Trends between faces are barely tested. No measured case had a halogen, a precursor or a large ligand, or was on Mo or a silicide.", "In all 26 whole reactions that were checked against tabulated enthalpies (of metal halides, carbonyls and RuO₄), all four methods put the way from the gaseous precursor to the film too far uphill, by a mean 1.6 to 1.9 eV a molecule (47% to 57% of the mean size). Their spread doesn't show this error, and how it's shared among the steps is unknown.", "That check is of clean faces. Among spectators only two values were checked, water's binding among O on Ru and CO's barrier to burning among O on Rh (with 0.44 of a layer, against the measured 0.5), and the mean absolute error was 0.18 eV (20% of the mean size) in rev-vdW-DF2, 0.33 (37%) in r²SCAN+rVV10, 0.18 (21%) in optB88-vdW and 0.27 (30%) in RPBE. These are too few for a pass.", "A lower arrangement may exist. A fragment that is no step's reactant has seldom had such a start.", "Of 161 random states and tops on covered faces, a search twice as long from another seed found one lower by over 0.1 eV for 29 (18%), by 1.12 eV at most, and only a higher one for 25. It found one for 1 of the 2 that had none.", "In 14 random cases with no spin in the narrower cells, VASP's r²SCAN+rVV10 gave the saddles' heights over their two ends within 0.008 eV of this program's on average (1.0% of their mean size), and 0.04 eV at worst."], "outcome": "The top is a saddle that was converged on DFT's forces, with a negative curvature along its mode. DFT relaxations from its two sides gave the structures before and after it. Those could stop at 0.05 eV/Å, so either may be a shelf and no true minimum.", "top_above_the_reactants_eV": {"covered": {"rev-vdW-DF2": 0.23, "r²SCAN+rVV10": 0.35, "optB88-vdW": 0.12, "RPBE": 0.07, "range": "0.28 eV, 145% of their mean size (0.23 eV without RPBE)"}, "clean": {"rev-vdW-DF2": 0.04, "r²SCAN+rVV10": 0.09, "optB88-vdW": 0.01, "RPBE": -0.08}}, "top_above_the_free_molecule_eV": {"covered": {"rev-vdW-DF2": -0.94, "r²SCAN+rVV10": -1.3, "optB88-vdW": -1.09, "RPBE": 0.85, "range": "2.15 eV, 206% of their mean size (0.36 eV without RPBE)", "signs": "differ, but only by RPBE's"}, "clean": {"rev-vdW-DF2": -1.65, "r²SCAN+rVV10": -1.93, "optB88-vdW": -1.7, "RPBE": -0.53}}, "rise_of_the_top_from_the_clean_face_eV": {"rev-vdW-DF2": 0.71, "r²SCAN+rVV10": 0.63, "optB88-vdW": 0.6, "RPBE": 1.37, "range": "0.77 eV, 93% of their mean size (0.11 eV without RPBE)", "signs": "agree"}, "entrance": "PET-MAD pressed the molecule through the layer onto the slab and lifted it off in several ways, and DFT relaxed only the highest point of the lowest one or two, with the height of its centre held and springs that keep its bonds from stretching far, which can raise it. A point whose layer then moved by over 0.8 Å is passed over, so the easiest way in may be lower. It lay 5.7 Å from the slab, and at -0.17 eV against the free molecule in rev-vdW-DF2. So no clear barrier over the gas was seen, but the potential may hide one further in. The layer moved by up to 0.5 Å in that relaxation, so a point further in may lie higher.", "rates": {"about": "By transition-state theory, at kT/h over the highest in free energy of the top and the two sides, with no tunnelling, diffusion or count of equivalent paths. Where two fragments meet, a constant is per site, and is to be multiplied by both coverages. The adsorbate's atoms vibrate harmonically on a rigid slab, with imaginary modes and those under 50 cm⁻¹ raised to that, which understates the entropy of what is loosely bound. They leave out the layer's own vibrations and the entropy of its arrangements. The products apart have no energy here, so no rise to them is counted.", "°C": [200, 300, 400], "forward": {"rev-vdW-DF2_zero_point_change_to_the_top_eV": -0.02, "rev-vdW-DF2_prefactor_over_the_top_at_300_°C_per_s": "2.2e+13", "log10_rate_constant_per_s": {"rev-vdW-DF2": [11.1, 11.6, 11.9], "r²SCAN+rVV10": [9.8, 10.5, 10.9], "optB88-vdW": [12.2, 12.5, 12.6], "RPBE": [12.7, 12.9, 13.0], "range": [2.9, 2.4, 2.1], "range_without_RPBE": [2.4, 2.0, 1.7]}}, "from_the_gas": {"about": "Of an ideal gas that is trapped at every collision, and then either leaves or takes this step, on 15 sites a nm². It assumes a free way to where the path begins, which may be a ready hole in the layer, so the real chance may be orders of magnitude lower.", "collisions_per_site_and_s_at_10_Pa": [7300.0, 6600.0, 6100.0], "log10_chance_per_collision_if_the_way_in_is_free": {"rev-vdW-DF2": [0.0, 0.0, 0.0], "r²SCAN+rVV10": [0.0, 0.0, 0.0], "optB88-vdW": [0.0, 0.0, 0.0], "RPBE": [-14.1, -12.4, -11.2], "range": [14.1, 12.4, 11.2], "range_without_RPBE": [0.0, 0.0, 0.0]}}}, "in_rev-vdW-DF2": {"apart": {"Zn(C2H5)2*": "Zn to 4 Mo; C to 1 Mo; H to 1 Mo", "C2H5*": "C to 3 Mo; H to 1 Mo (×3); C to 1 Mo"}, "along_the_path": {"before": {"eV_against_the_top_on_the_structures_mesh": -0.06, "parting_Zn1–C9_Å": 2.1, "bonded": "Zn to 3 Mo; C to 1 Mo"}, "top": {"eV_against_the_top_on_the_structures_mesh": 0.0, "parting_Zn1–C9_Å": 2.37, "bonded": "Zn to 3 Mo; C to 1 Mo"}, "after": {"eV_against_the_top_on_the_structures_mesh": -0.53, "parting_Zn1–C9_Å": 4.17, "bonded": "Zn to 3 Mo; C to 3 Mo; H to 1 Mo (×2)"}}, "at_the_top": {"bonds_to_the_slab_Å": {"Zn1–Mo(s)": [2.67, 2.76, 2.99], "C9–Mo(s)": [2.37]}, "own_bonds_Å": {"Zn1–C2": 1.99, "C2–C5": 1.53, "Zn1–C9": 2.37, "C9–C12": 1.54}, "bader_charge_e": -0.31, "bader_charges_e": {"Zn1": 0.48, "C2": -0.27, "C5": 0.04, "C9": -0.38, "C12": 0.02}, "work_function_eV": {"the_layer_alone": 3.74, "with_it": 3.72}, "wavenumbers_cm-1": "151i 53 56 77 82 106 128 137 159 201 218 232 254 341 466 480 593 823 898 925 932 959 991 1109 1135 1167 1206 1348 1359 1362 1399 1431 1435 1445 1454 2657 2855 2907 2908 2920 2952 2960 2970 2994 3029", "to_the_nearest_spectators_Å": ["H11–H(l) 2.04", "Zn1–O(l) 2.61", "Zn1–H(l) 2.81"], "structure_Å": "Zn1 0.00 0.00 2.18; C2 -0.23 0.89 3.94; H3 -1.05 1.62 3.79; H4 0.68 1.50 4.07; C5 -0.49 0.03 5.18; H6 0.36 -0.63 5.41; H7 -1.37 -0.62 5.06; H8 -0.67 0.65 6.08; C9 0.15 -2.36 2.28; H10 -0.82 -2.23 2.80; H11 0.02 -3.40 1.87; C12 1.29 -2.41 3.31; H13 1.62 -1.42 3.65; H14 0.99 -2.98 4.20; H15 2.17 -2.91 2.88; Mo(s) -0.93 0.84 -0.17; Mo(s) -0.07 -1.71 0.01; Mo(s) 1.72 0.86 -0.11; H(l) -0.71 -4.50 3.43; O(l) 2.53 -0.19 1.56; H(l) -2.62 -0.11 3.20"}}, "notes": ["Some of the clean face's values are from a cell of another width.", "Where a top lies below the reactants or the products, the barrier is only the rise to the higher of those.", "In RPBE the reactant lies above the free molecule at this structure, so barriers and rates from that state mean little there."], "doubts": ["Some of these results are doubtful; see the notes after them."], "notes_on_the_results": {"doubts": ["On PET-MAD 10 of 56 starts of Zn(C2H5)2* broke up, so it may split where it reaches the slab, as most of those starts put it in a ready hole in the layer. Its state is only the lowest that stayed whole.", "In rev-vdW-DF2 1 of 5 starts of Zn(C2H5)2* on the clean face didn't stay as they were. The lowest of those became Zn(C2H5)* + C2H5*, 0.85 eV below the given state, which may be short-lived.", "On PET-MAD 19 of 112 starts of Zn(C2H5)2* on the clean face broke up, so it may split as it lands. Its state is only the lowest that stayed whole."]}, "run_times": ["a search for a fragment's layers with the learned potential PET-MAD (212 atoms): 4,289 s on 16 vCPUs (AMD EPYC).", "anneals by molecular dynamics, and relaxations with a learned potential, and not DFT (156 atoms): 136 s on one shared H100.", "relaxations with a learned potential, and not DFT (156 atoms): 3 s on one shared H100.", "rev-vdW-DF2 relaxation of a slab in our DFT code, 4 runs (156 atoms): 498 to 811 s each on 16 vCPUs (AMD EPYC).", "a run of our DFT code that needed more memory, 3 runs (156 to 171 atoms): 304 to 701 s each on 16 vCPUs (AMD EPYC, Intel Xeon).", "rev-vdW-DF2 single point on a slab in our DFT code, with a search for lower electronic states, 3 runs (156 to 171 atoms): 285 to 485 s each on 32 vCPUs (AMD EPYC).", "a search for a fragment's poses with the learned potential PET-MAD (115 atoms): 2,025 s on 16 vCPUs (Intel Xeon).", "a search for a step's saddles with the learned potential PET-MAD, 2 runs (115 to 171 atoms): 1,047 to 2,894 s each on 16 vCPUs (AMD EPYC, Intel Xeon).", "a search for a fragment's poses among spectators with the learned potential PET-MAD (171 atoms): 2,232 s on 16 vCPUs (Intel Xeon).", "rev-vdW-DF2 search for a saddle and its ends in our DFT code, with the learned potential PET-MAD choosing the steps (171 atoms): 2,921 s on 16 vCPUs (AMD EPYC).", "r²SCAN+rVV10 single point on a slab in our DFT code, with a search for lower electronic states, 2 runs (156 to 171 atoms): 420 to 513 s each on 16 vCPUs (AMD EPYC).", "optB88-vdW single point on a slab in our DFT code, with a search for lower electronic states, 2 runs (156 to 171 atoms): 132 to 179 s each on 16 vCPUs (AMD EPYC).", "RPBE single point on a slab in our DFT code, with a search for lower electronic states, 2 runs (156 to 171 atoms): 117 to 149 s each on 16 vCPUs (AMD EPYC).", "rev-vdW-DF2 single point on a slab in our DFT code, with a search for lower electronic states (156 atoms): 78 s on 16 vCPUs (AMD EPYC).", "rev-vdW-DF2 force constants of an adsorbate by finite differences in our DFT code, 3 runs (171 atoms): 1,253 to 1,721 s each on 16 vCPUs (AMD EPYC, Intel Xeon)."]}